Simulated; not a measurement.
{"formula": "Cs3ICl2", "space_group": "P-3m1", "property": "spin–orbit splittings at the band edges", "method": {"name": "r²SCAN with spin–orbit coupling", "program": "dft", "known_error": "In our tests on 11 semiconductors with no atom heavier than tellurium, r²SCAN's split-off energies were typically 5% under the measured ones (in Carrier and Wei, arXiv:cond-mat/0403409), while its gaps are usually too narrow, and its spin splittings have had only one test against measurement (Sakano et al., arXiv:1205.3005)."}, "notes": ["The bands, and so the gap, were made self-consistent with spin–orbit coupling, with no atom moved.", "The crystal has an inversion, which with time reversal keeps every level twofold, so no band's spins are split.", "The remaining notes are on the crystal's structure and ground state.", "The gap of a halide in r²SCAN+rVV10 is typically 25 to 35% too narrow, by our tests.", "With spin–orbit coupling a gap in r²SCAN+rVV10 is usually too narrow, so it needn't be nearer the real one than the gap without."], "caution": "Some of these results are doubtful; see the notes after them.", "structure": {"cell": {"a": 5.068, "c": 12.377}, "sites": [["Cs", "1a", 0, 0, 0], ["Cs", "2d", "1/3", "2/3", 0.3056], ["I", "1b", 0, 0, 0.5], ["Cl", "2d", "1/3", "2/3", 0.8474]], "relaxed_in": "r²SCAN+rVV10", "starting_structure": "a calculated one from the Open Quantum Materials Database"}, "values": {"r²SCAN_gap_without_the_coupling_eV": 4.51, "r²SCAN_gap_with_the_coupling_eV": 4.22, "valence_top_at": "Γ", "conduction_bottom_at": "Γ", "valence_spin_splitting_meV": 0, "valence_spin_splitting_coefficient_α_eV_Å": 0, "conduction_spin_splitting_meV": 0, "conduction_spin_splitting_coefficient_α_eV_Å": 0}, "ground_state": {"method": "r²SCAN+rVV10", "program": "dft", "energy_above_hull_meV_per_atom": 48, "magnetic_order": "none"}, "notes_on_the_results": {"notes": ["Without the coupling, the valence edge at Γ has three levels within 437 meV. With it, the second pair of levels there lies 277 meV lower than the first, and the third 1.10 eV lower. The closest fit to one threefold level has a split-off energy of 888 meV. That doesn't count as a value, since levels so far apart may be unrelated, and fit by chance.", "Without the coupling, the conduction edge isn't a threefold level that lies clear of the other bands, so it gets no split-off energy."]}, "run_times": {"this_property": ["r²SCAN single point, 2 runs (6 atoms): 7 s (50 k-points) and 9 s (144 k-points) on 4 vCPUs (Intel Xeon).", "r²SCAN single point with band energies, 2 runs (6 atoms, 50 k-points): 6 s (bands at 3 k-points) and 13 s (bands at 51 k-points) on 4 vCPUs (Intel Xeon).", "r²SCAN+SOC single point with band energies (6 atoms, 50 k-points, with a search for the band edges over many further k-points): 6 s on 16 vCPUs (Intel Xeon).", "Together these used 3.9 vCPU-minutes."]}}